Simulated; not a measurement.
{"formula": "Nb2SnC", "space_group": "P6_3/mmc", "property": "relaxed structure and ground state", "method": {"name": "optB86b-vdW", "program": "VASP 6.6.1", "in_general": "The crystal is relaxed with density functional theory in VASP, a plane-wave PAW code, using optB86b-vdW, a nonlocal van der Waals functional, with spin. DFT starts from a learned potential's guess (PET-MAD or PET-OMat) where that lies near the starting structure, and from the starting structure too where the guess goes far. A few collinear magnetic orders are tried wherever a moment survives, and the relaxation keeps the starting symmetry unless such an order lowers it. All this is at 0 K, for perfectly ordered crystals, without zero-point energy, spin–orbit coupling or a Hubbard U. VASP gives the energies, forces and stresses, and our own optimiser moves the atoms and the cell, with the stress corrected for the finite cutoff."}, "structure": {"cell": {"a": 3.255, "c": 13.784}, "sites": [["Nb", "4f", "1/3", "2/3", 0.5828], ["Sn", "2c", "1/3", "2/3", 0.25], ["C", "2a", 0, 0, 0]], "relaxed_in": "optB86b-vdW", "starting_structure": "a calculated one from the Materials Project", "before_relaxation": {"space_group": "P6_3/mmc", "cell": {"a": 3.283, "c": 13.769}, "sites": [["Nb", "4f", "1/3", "2/3", 0.5833], ["Sn", "2c", "1/3", "2/3", 0.25], ["C", "2a", 0, 0, 0]]}}, "values": {"volume_Å3_per_atom": 15.81, "density_g_per_cm3": 8.31, "formation_energy_eV_per_atom": -0.496, "band_gap_eV": 0.0, "magnetic_order": "none"}, "notes_on_the_results": {"notes": ["Relaxed Nb₂SnC: space group P6_3/mmc, 8 atoms in the primitive cell, 15.81 Å³ per atom, 8.31 g/cm³", "Neighbours: Nb has 3 C at 2.20 Å, 9 Nb (3 at 2.96 and 6 at 3.26 Å) and 3 Sn at 2.97 Å. Sn has 6 Nb at 2.97 Å and 6 Sn at 3.26 Å [anticuboctahedron]. C has 6 Nb at 2.20 Å [CNb₆ octahedron, angles 85 to 95°].", "Formation energy: −0.496 eV per atom, from bcc Nb (space group Im-3m), white Sn (space group I4_1/amd; optB86b-vdW puts this form 23 meV per atom lower than grey Sn) and graphite (space group P6_3/mmc).", "Magnetism: no moments. No lower state came from starting with parallel spins.", "Band gap (optB86b-vdW): none, so it is a metal. The density of states at the Fermi level, averaged over about 0.1 eV, is 0.43 per eV per atom."]}, "run_times": {"this_calculation": ["VASP, optB86b-vdW single point, 4 runs (8 atoms): from 50 s (300 k-points, light settings) to 82 s (432 k-points) on 16 vCPUs (AMD EPYC), summing to 4.8 min.", "The learned potential PET-OMat, finite-difference Hessian to precondition DFT's relaxation, 2 runs (8 atoms): 8 to 13 s each on 4 vCPUs (AMD EPYC).", "VASP, optB86b-vdW relaxation, 2 runs (8 atoms): 2.8 min (432 k-points, 3 steps) and 3.3 min (243 k-points, 4 steps) on 16 vCPUs (AMD EPYC).", "VASP, optB86b-vdW single point with band energies (8 atoms, 432 k-points, bands at 96 k-points): 2.6 min on 16 vCPUs (AMD EPYC).", "Together these used 3.6 vCPU-hours."]}}